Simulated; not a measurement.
{"formula": "ZrCu4Zn4", "space_group": "I4/mmm", "property": "relaxed structure and formation energy", "method": {"name": "r²SCAN", "program": "dft", "known_error": "On alloys and other crystals with few anions or none in our tests, it missed measured formation enthalpies by 0.05 eV per atom and volumes by 1.5% on average. Its competing phases and elements may have used any of our builds. Put on one zero, their energies agreed within 0.13 meV per atom in nine of ten, but about one magnetic run in fifty ended in another state."}, "notes": ["A learned potential took the relaxation's first steps, and DFT finished it. No distortion of lower symmetry was looked for, except any that an order of spins or orbitals brings, so the crystal may be unstable against one.", "The hull is built from a list of measured and predicted phases of these elements, in the same method. Most of those were relaxed by a learned potential and then loosely by DFT, which in a few left the potential's cell as it was.", "In our tests the cohesive energies of 22 transition metals missed by 0.4 eV per atom on average, and a compound carries its elements' errors in proportion.", "The states at the Fermi level are averaged over about 0.1 eV.", "The formation energy is relative to ω-Zr (lower in r²SCAN than its usual form), fcc Cu and hcp Zn.", "Our list of phases has no other structure of this formula, so none was compared."], "structure": {"cell": {"a": 8.378, "c": 3.571}, "sites": [["Zr", "2a", 0, 0, 0], ["Cu", "8h", 0.3253, 0.3253, 0], ["Zn", "8i", 0.3337, 0, 0]], "relaxed_in": "r²SCAN", "before_relaxation": {"source": "a calculated one from the Alexandria database", "space_group": "I4/mmm", "cell": {"a": 8.433, "c": 3.677}, "sites": [["Zr", "2a", 0, 0, 0], ["Cu", "8h", 0.3258, 0.3258, 0], ["Zn", "8i", 0.332, 0, 0]]}}, "values": {"formation_energy_eV_per_atom": -0.071, "energy_above_hull_meV_per_atom": 120, "cohesive_energy_eV_per_atom": 3.09, "band_gap_eV": 0.0, "states_at_fermi_level_per_eV_per_atom": 0.37, "unenhanced_sommerfeld_coefficient_mJ_per_K2_per_mol_of_atoms": 0.87, "density_g_per_cm3": 8.04, "volume_Å3_per_atom": 13.92, "magnetic_order": "none", "dimensions_of_bonding": 3, "is_polar": false, "nearest_neighbours_Å": {"Cu–Cu": 2.52, "Zn–Zn": 2.66, "Zr–Cu": 2.73}, "neighbours": {"Zr": "8 Cu at 2.73 Å and 4 Zn at 2.80 Å [cuboctahedron]", "Cu": "4 Cu (2 at 2.52 and 2 at 2.93 Å), 6 Zn (4 at 2.67 and 2 at 2.73 Å) and 2 Zr at 2.73 Å [cuboctahedron]", "Zn": "5 Zn (4 at 2.66 and 1 at 2.79 Å), 6 Cu (4 at 2.67 and 2 at 2.73 Å) and 1 Zr at 2.80 Å [cuboctahedron]"}, "shortest_distances_of_other_pairs_Å": {"Zr–Zr": 3.57}, "lowest_mixture_of_other_formulas": [{"formula": "Zr6Cu7Zn16", "space_group": "Fm-3m", "share_of_atoms": 0.489, "formation_energy_eV_per_atom": -0.281, "structure_is_from": "the Materials Project"}, {"formula": "Cu3Zn", "space_group": "Pm-3m", "share_of_atoms": 0.383, "formation_energy_eV_per_atom": -0.076, "structure_is_by_analogy": true}, {"formula": "ZrCu4Zn8", "space_group": "I4/mmm", "share_of_atoms": 0.128, "formation_energy_eV_per_atom": -0.193, "structure_is_from": "Alexandria"}], "energy_above_that_mixture_meV_per_atom": 120}, "notes_on_the_results": {"notes": ["No lower state came from starting with parallel or opposed spins."]}, "run_times": {"relaxation_and_ground_state": ["The learned potential PET-MAD, first guess at the structure, which DFT may not use (9 atoms): 11 s on 4 vCPUs (AMD EPYC).", "r²SCAN single point, 8 runs: from 9 s (9 atoms, 360 k-points, light settings) to 46 s (18 atoms, 160 k-points, spin-polarised, light settings) on 4 vCPUs (Intel Xeon), summing to 2.6 min.", "r²SCAN single point, 2 runs (18 atoms, spin-polarised, light settings): 12 s (160 k-points) and 23 s (180 k-points) on 16 vCPUs.", "r²SCAN relaxation (9 atoms, 320 k-points, 6 steps): 21 s on 4 vCPUs (Intel Xeon).", "r²SCAN single point with band energies (9 atoms, 375 k-points, bands at 229 k-points): 15 s on 16 vCPUs (Intel Xeon).", "Together these used 26 vCPU-minutes."]}}